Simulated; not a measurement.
{"material": "amorphous SiO₂/largely crystalline HfO₂ with an oxide layer of 75% Eu and 25% Rb", "family": "dipole layers between amorphous silica and largely crystalline hafnia", "design": {"dopant": "Rb", "codopant": "Eu", "share": 75}, "added_cations_1e14_per_cm2": {"Eu": 5.44, "Rb": 1.81}, "method": "Learned potentials made this structure. NEP89 quenched the two films, and PET-MAD relaxed them, and then, with every mass set to 25 u, melted the middle of the stack at 5000 K, held it at 3200 K for 4.5 ps, cooled it to 1400 K in 9 ps and then to 100 K, and relaxed it. r²SCAN in VASP at 420 eV (PAW, Γ point, dipole correction) then relaxed it for up to 12 steps, towards 0.12 eV/Å. Atoms tagged 0 stayed where the potentials put them, and those tagged 2 moved as one body. A threshold shift is the vacuum step of a blank, which is the same stack with a layer of HfO₂, less this stack's. The learned potential is poor for open 4f shells, so it melted Y in place of Eu, and only the DFT relaxation tells the two apart. There Eu is trivalent, with its 4f electrons held in the core, so their levels are left out of the gap. Our DFT code has no PAW file of Eu, Gd or Yb with 4f in the core, so VASP calculated these cells. The undoped ones are our DFT code's.", "check_against_measurements": "This method missed its check: for six elements, differences between mean shifts were 0.32 V off, where 0.25 was allowed and predicting no change gives 0.44. That supports a large change's direction, and not its size. The other quantities are unchecked. No measured shift was compared for Eu. No measured shift was compared for Rb.", "limits": "There is no silicon channel, gate metal or fixed charge, and the layer was put at the interface by hand. The potentials have no explicit long-range electrostatics. PET-MAD's energies favour large dipoles more than r²SCAN's do, so it probably exaggerates differences between layers. The slab's free faces can set its gap. The melt's height is fixed by an assumed volume for each oxide, which the added thickness mostly repeats.", "note": "This is one small glass. Its step scatters from glass to glass by 0.6 to 1.2 V, depending on the layer, so only the mean of many is a prediction. A state's shares are of its weight inside VASP's PAW spheres, and another division would give other shares.", "zero_of_the_shifts": "The blank only adds HfO₂ to HfO₂, which should shift nothing, yet its vacuum step lies 0.26 ± 0.05 V from that of the stack with no layer, for an unknown cause. So the zero of these shifts is unsure by about that much, and those from the blank were mostly more negative than the measured ones.", "threshold_shift_of_all_cells_V": {"mean": -0.809, "standard_error": 0.083, "cells": 127, "mean_from_the_stack_with_no_layer": -0.547}, "r2SCAN": {"vacuum_step_hafnia_less_silica_eV": -1.318, "slab_gap_eV": 3.733, "highest_filled_state_shares": {"Si": 0.0, "O": 0.88, "Hf": 0.01, "Eu": 0.11, "Rb": 0.01}, "lowest_empty_state_shares": {"Si": 0.0, "O": 0.2, "Hf": 0.8, "Eu": 0.0, "Rb": 0.0}, "threshold_shift_V": -0.055, "largest_force_left_eV_per_angstrom": 0.082, "dopants": {"Eu": {"effective_coordination_number": 5.39, "oxygen_bond_angstrom": 2.297, "share_of_its_oxygens_on_Si": 0.43, "share_of_its_oxygens_on_Hf": 0.61}, "Rb": {"effective_coordination_number": 6.1, "oxygen_bond_angstrom": 2.97, "share_of_its_oxygens_on_Si": 0.57, "share_of_its_oxygens_on_Hf": 0.36}}, "Si_O_Si_bridges": 43, "oxygens_on_one_Si": 10, "O_O_bonds": 0}, "structure_from_the_learned_potentials": {"cell_angstrom": [10.5, 10.5, 29.0], "elements": "Si Si Si O Si O Si O O O O Si Si Si Si O O Si O Si Si O O Si O Si O O Si O O Si O Si O Si Si O Si Si Si O O O O O O O O Si O O O O Si O O O O O O O O O O O O O O O O O O Hf Hf O O O O O O O O O Hf O O O O O O O O Hf O O O Hf O Hf O O Hf O Hf Hf Hf O O O Hf O O Hf Hf O O Hf O O Hf Hf O O O Hf Hf O O Hf Hf O Hf O O O O Hf Hf O O Hf O O O Eu O O O Eu Eu Rb O O Rb Eu O O Eu O O Eu", "tags": "101111000111011101011101101001101000010001110000010101001001000001010111211112112111222122212111221211221122222222112222112121111211212112121221111111111111111111", "positions_angstrom": [[2.786, 6.83, 11.461], [4.583, 10.281, 6.15], [5.553, 6.006, 11.008], [2.313, 10.059, 14.51], [0.59, 8.709, 11.692], [8.236, 4.062, 10.159], [7.96, 3.932, 8.536], [3.571, 0.845, 5.392], [2.392, 4.998, 7.654], [2.314, 1.373, 12.626], [5.839, 6.921, 9.699], [0.261, 6.068, 13.0], [2.43, 1.911, 5.909], [1.685, 0.972, 14.158], [4.613, 3.079, 10.498], [2.905, 0.845, 9.947], [4.439, 0.126, 7.753], [2.135, 1.818, 11.053], [9.932, 1.533, 7.408], [8.392, 5.35, 11.158], [9.793, 1.015, 11.167], [4.357, 6.663, 11.943], [4.771, 2.489, 8.931], [4.657, 7.749, 15.997], [5.057, 4.613, 10.412], [3.667, 1.329, 8.554], [2.931, 6.552, 9.872], [2.744, 3.464, 5.481], [8.448, 7.494, 6.707], [10.422, 7.665, 12.77], [6.122, 6.78, 18.571], [3.612, 7.319, 6.437], [2.982, 3.202, 10.887], [7.721, 10.218, 5.968], [0.664, 5.128, 5.788], [2.115, 6.365, 8.486], [6.062, 6.389, 8.176], [8.718, 1.581, 12.162], [2.249, 4.91, 6.029], [8.604, 1.15, 8.262], [9.87, 1.815, 5.804], [0.564, 1.99, 10.772], [0.149, 8.4, 10.177], [8.779, 6.597, 10.213], [9.361, 3.34, 5.467], [0.924, 1.578, 5.34], [7.606, 2.42, 8.077], [9.434, 7.773, 7.985], [8.337, 8.736, 5.666], [9.973, 7.215, 9.35], [4.711, 6.505, 7.315], [5.261, 2.334, 11.75], [7.852, 10.403, 7.581], [0.094, 10.221, 11.871], [9.651, 4.77, 6.211], [9.295, 4.494, 7.783], [0.608, 6.144, 9.012], [6.132, 10.405, 5.623], [3.072, 6.178, 5.381], [9.552, 5.197, 12.298], [4.128, 8.732, 5.851], [7.008, 7.414, 7.401], [8.808, 6.131, 5.876], [6.715, 4.896, 8.165], [2.352, 7.602, 7.447], [0.122, 0.948, 14.524], [8.712, 0.802, 5.225], [2.213, 8.352, 11.734], [2.51, 1.845, 7.536], [9.052, 0.71, 9.742], [6.95, 5.766, 11.814], [1.739, 5.852, 12.266], [8.817, 1.733, 23.702], [4.287, 6.886, 19.341], [7.964, 0.147, 19.648], [5.946, 7.008, 15.487], [5.409, 1.29, 14.446], [8.786, 3.484, 21.747], [2.438, 2.164, 15.01], [3.891, 7.048, 17.341], [1.132, 8.719, 23.775], [4.659, 8.699, 20.111], [4.828, 5.128, 20.203], [3.635, 3.791, 18.514], [4.941, 5.221, 22.231], [8.82, 8.725, 23.711], [8.784, 10.472, 21.755], [0.086, 4.835, 20.057], [6.061, 3.474, 21.935], [3.571, 1.726, 23.714], [8.789, 6.983, 21.746], [4.752, 1.844, 20.172], [0.816, 6.977, 21.946], [2.269, 4.047, 19.955], [1.698, 2.298, 19.197], [1.134, 7.707, 17.208], [3.572, 8.716, 23.702], [7.53, 6.974, 23.328], [9.895, 1.588, 20.177], [10.197, 5.229, 22.233], [7.491, 4.706, 19.621], [3.352, 7.611, 15.021], [7.525, 3.479, 23.328], [3.537, 6.955, 21.754], [7.692, 6.854, 19.72], [0.698, 0.41, 19.049], [10.197, 8.724, 22.244], [3.531, 10.478, 21.757], [3.532, 3.465, 21.748], [3.57, 5.212, 23.708], [10.197, 1.727, 22.24], [1.13, 1.727, 23.77], [1.127, 5.227, 23.766], [7.528, 10.476, 23.336], [2.65, 2.758, 17.023], [9.424, 2.999, 17.587], [0.809, 3.477, 21.949], [2.281, 10.472, 23.345], [6.381, 8.722, 23.759], [0.81, 10.474, 21.962], [5.792, 3.419, 19.3], [9.78, 4.459, 16.052], [6.376, 5.225, 23.757], [1.188, 4.256, 16.936], [8.817, 5.233, 23.698], [9.045, 3.434, 19.532], [4.261, 0.082, 19.365], [1.042, 0.86, 17.082], [6.167, 0.06, 18.634], [2.28, 6.968, 23.338], [0.609, 7.255, 19.05], [2.414, 9.813, 18.888], [4.94, 1.726, 22.237], [0.116, 8.942, 20.014], [6.378, 1.732, 23.76], [7.406, 2.149, 19.73], [7.612, 8.769, 20.049], [4.948, 8.72, 22.235], [9.611, 1.342, 16.243], [6.056, 10.476, 21.951], [9.274, 6.789, 18.595], [2.281, 3.473, 23.336], [6.062, 6.971, 21.937], [2.302, 6.08, 19.391], [6.2, 3.867, 14.162], [4.261, 2.917, 13.774], [6.07, 3.076, 17.396], [3.746, 4.23, 15.794], [7.875, 0.662, 15.627], [2.493, 9.528, 16.56], [6.136, 4.883, 16.011], [4.544, 9.506, 12.97], [0.394, 5.657, 14.571], [9.284, 0.123, 18.096], [8.438, 8.172, 16.16], [5.842, 0.848, 16.54], [9.114, 2.986, 15.011], [4.782, 9.321, 16.368], [2.311, 5.969, 16.034], [8.222, 5.467, 16.311], [3.796, 1.068, 17.5], [7.444, 2.1, 13.77]]}, "structure_after_r2SCAN": {"cell_angstrom": [10.5, 10.5, 29.0], "elements": "Si Si Si O Si O Si O O O O Si Si Si Si O O Si O Si Si O O Si O Si O O Si O O Si O Si O Si Si O Si Si Si O O O O O O O O Si O O O O Si O O O O O O O O O O O O O O O O O O Hf Hf O O O O O O O O O Hf O O O O O O O O Hf O O O Hf O Hf O O Hf O Hf Hf Hf O O O Hf O O Hf Hf O O Hf O O Hf Hf O O O Hf Hf O O Hf Hf O Hf O O O O Hf Hf O O Hf O O O Eu O O O Eu Eu Rb O O Rb Eu O O Eu O O Eu", "tags": "101111000111011101011101101001101000010001110000010101001001000001010111211112112111222122212111221211221122222222112222112121111211212112121221111111111111111111", "positions_angstrom": [[2.848, 6.874, 11.424], [4.583, 10.281, 6.15], [5.604, 6.029, 11.014], [2.281, 10.063, 14.362], [0.669, 8.769, 11.631], [8.256, 4.09, 10.153], [7.96, 3.932, 8.536], [3.571, 0.845, 5.392], [2.392, 4.998, 7.654], [2.306, 1.429, 12.568], [5.86, 6.935, 9.693], [0.322, 6.126, 12.93], [2.43, 1.911, 5.909], [1.678, 0.998, 14.069], [4.717, 3.08, 10.482], [2.929, 0.85, 9.945], [4.439, 0.126, 7.753], [2.172, 1.866, 11.008], [9.932, 1.533, 7.408], [8.434, 5.389, 11.133], [9.875, 1.064, 11.089], [4.404, 6.694, 11.927], [4.771, 2.489, 8.931], [4.754, 7.886, 15.735], [5.124, 4.627, 10.43], [3.667, 1.329, 8.554], [2.974, 6.56, 9.842], [2.744, 3.464, 5.481], [8.448, 7.494, 6.707], [10.487, 7.724, 12.704], [6.226, 6.881, 18.382], [3.612, 7.319, 6.437], [3.098, 3.209, 10.931], [7.721, 10.218, 5.968], [0.664, 5.128, 5.788], [2.115, 6.365, 8.486], [6.062, 6.389, 8.176], [8.822, 1.67, 12.067], [2.249, 4.91, 6.029], [8.604, 1.15, 8.262], [9.87, 1.815, 5.804], [0.619, 2.061, 10.662], [0.208, 8.444, 10.124], [8.8, 6.648, 10.205], [9.361, 3.34, 5.467], [0.924, 1.578, 5.34], [7.606, 2.42, 8.077], [9.434, 7.773, 7.985], [8.337, 8.736, 5.666], [10.0, 7.248, 9.345], [4.711, 6.505, 7.315], [5.445, 2.318, 11.672], [7.852, 10.403, 7.581], [0.187, 10.285, 11.796], [9.651, 4.77, 6.211], [9.295, 4.494, 7.783], [0.617, 6.148, 9.03], [6.132, 10.405, 5.623], [3.072, 6.178, 5.381], [9.617, 5.242, 12.248], [4.128, 8.732, 5.851], [7.008, 7.414, 7.401], [8.808, 6.131, 5.876], [6.715, 4.896, 8.165], [2.352, 7.602, 7.447], [0.115, 0.983, 14.409], [8.712, 0.802, 5.225], [2.283, 8.4, 11.665], [2.51, 1.845, 7.536], [9.092, 0.681, 9.712], [7.007, 5.812, 11.806], [1.79, 5.888, 12.202], [8.983, 1.89, 23.479], [4.406, 7.034, 19.136], [7.989, 0.248, 19.494], [6.078, 7.193, 15.252], [5.353, 1.428, 14.308], [8.953, 3.641, 21.525], [2.419, 2.18, 14.941], [4.033, 7.248, 17.148], [1.298, 8.876, 23.552], [4.755, 8.835, 19.911], [4.925, 5.26, 19.993], [3.792, 3.885, 18.3], [5.107, 5.378, 22.009], [8.986, 8.882, 23.488], [8.95, 10.629, 21.533], [0.157, 5.088, 19.859], [6.227, 3.631, 21.712], [3.737, 1.882, 23.491], [8.956, 7.14, 21.523], [4.885, 2.001, 19.984], [0.983, 7.134, 21.723], [2.506, 4.164, 19.738], [1.839, 2.439, 19.002], [1.222, 7.776, 17.169], [3.739, 8.873, 23.479], [7.697, 7.131, 23.105], [10.076, 1.792, 19.99], [10.363, 5.386, 22.01], [7.609, 4.849, 19.458], [3.439, 7.641, 14.802], [7.692, 3.636, 23.105], [3.704, 7.112, 21.531], [7.781, 6.994, 19.544], [0.748, 0.521, 18.9], [10.363, 8.881, 22.022], [3.698, 10.635, 21.534], [3.698, 3.622, 21.525], [3.737, 5.369, 23.485], [10.364, 1.884, 22.017], [1.296, 1.884, 23.547], [1.294, 5.384, 23.543], [7.694, 10.633, 23.113], [2.669, 2.789, 16.911], [9.46, 3.092, 17.433], [0.975, 3.634, 21.726], [2.448, 10.629, 23.122], [6.548, 8.879, 23.537], [0.976, 10.631, 21.739], [5.946, 3.557, 19.134], [9.842, 4.511, 15.904], [6.542, 5.382, 23.534], [1.225, 4.28, 16.823], [8.984, 5.39, 23.476], [9.158, 3.576, 19.362], [4.313, 0.229, 19.248], [1.068, 0.958, 16.957], [6.224, 0.177, 18.522], [2.446, 7.126, 23.116], [0.65, 7.277, 18.978], [2.47, 9.982, 18.821], [5.106, 1.883, 22.015], [0.202, 9.027, 19.858], [6.544, 1.889, 23.538], [7.54, 2.284, 19.588], [7.653, 8.889, 19.946], [5.115, 8.877, 22.012], [9.616, 1.428, 16.09], [6.222, 10.632, 21.728], [9.322, 6.981, 18.399], [2.447, 3.63, 23.114], [6.229, 7.128, 21.714], [2.451, 6.164, 19.147], [6.183, 4.031, 13.998], [4.186, 3.09, 13.657], [6.229, 3.187, 17.259], [3.77, 4.257, 15.678], [7.932, 0.71, 15.433], [2.555, 9.585, 16.456], [6.216, 5.05, 15.883], [4.581, 9.712, 12.771], [0.454, 5.726, 14.495], [9.316, 0.234, 17.978], [8.632, 8.276, 15.831], [5.913, 0.966, 16.388], [9.145, 3.06, 14.867], [4.845, 9.46, 16.083], [2.385, 6.049, 15.993], [8.342, 5.592, 16.145], [3.839, 1.142, 17.39], [7.388, 2.216, 13.558]]}, "run_times": ["melt and quench of 2 cells with the learned potential PET-MAD, 64 runs (162 atoms): 2,958 to 5,435 s each on 4 vCPUs (AMD EPYC, Intel Xeon).", "r²SCAN relaxation in VASP, 127 runs (162 atoms): 1,085 to 6,194 s each on 16 vCPUs (AMD EPYC, Intel Xeon).", "HSE06 single point in VASP, 4 runs (162 atoms): 1,265 to 1,934 s each on 16 vCPUs (AMD EPYC, Intel Xeon)."]}